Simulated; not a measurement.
{"formula": "Ag2SnF8", "space_group": "C2/m", "property": "effective masses", "method": {"name": "r²SCAN without spin–orbit coupling or phonons, as the bare bands' conductivity masses, averaged over each edge's carriers at 300 K", "program": "The DFT code and BoltzTraP2 26.3.1", "known_error": "We have no test on magnets or on bands as narrow as its electrons' and holes', whose masses depend strongly on the functional, and whose real carriers often hop as small polarons."}, "notes": ["A carrier's mass is the harmonic mean over directions.", "The distance to the next band is the least at one k-point, among the states within 0.1 eV of the edge.", "The moments are held in their order, which a real crystal may have lost at 300 K. Another order, even of nearly the same energy, can halve or double a heavy mass.", "Values are capped at 50 mₑ. A heavier mass is only rough, and the interpolation's noise can make it far too light.", "The remaining notes are on the crystal's structure and ground state.", "r²SCAN can choose the wrong magnetic order, or give one to a crystal that really has none."], "caution": "Some of these results are doubtful; see the notes after them.", "structure": {"cell": {"a": 9.144, "b": 7.233, "c": 4.759, "beta": 101.72}, "sites": [["Ag", "4i", 0.359, 0, 0.7135], ["Sn", "2a", 0, 0, 0], ["F", "4i", 0.1289, 0, 0.7099], ["F", "4i", 0.4163, 0, 0.2379], ["F", "8j", 0.1312, 0.1904, 0.2151]], "relaxed_in": "r²SCAN", "starting_structure": "a calculated one from the Alexandria database"}, "values": {"electron_mass_mₑ": 4.6, "electron_masses_by_direction_mₑ": {"along b": 2.0, "at 8° from c": 10, "at 8° from the normal to the bc plane": 20}, "electron_density_of_states_mass_mₑ": 7.0, "effective_density_of_conduction_states_at_300_K_per_cm3": 4.6e+20, "distance_to_the_next_conduction_band_of_its_spin_eV": 0.03, "hole_mass_mₑ": 3.7, "hole_masses_by_direction_mₑ": {"along c": 2.2, "along b": 3.0, "normal to the bc plane": "over 50"}, "hole_density_of_states_mass_mₑ": 8.4, "effective_density_of_valence_states_at_300_K_per_cm3": 6.1e+20, "distance_to_the_next_valence_band_of_its_spin_eV": 0.01}, "ground_state": {"method": "r²SCAN", "program": "dft", "energy_above_hull_meV_per_atom": 33, "magnetic_order": "antiferromagnetic"}, "notes_on_the_results": {"notes": ["Holes: 2.19 mₑ along c, 2.96 along b and 51 normal to the bc plane, with a harmonic mean of 3.69. Their density-of-states mass, with all bands and valleys, is 8.42 mₑ. At the edge's own wavevector, the next band of its spin lies 0.10 eV lower. Among the states within 0.1 eV of the edge, that vertical distance falls to about 0.01 eV.", "The gap of these bands, 0.81 eV, is well under HSE06's, 2.59, so their edges may be other states than the real ones, or have other shapes.", "The magnetic cell is twice as large as the crystal's primitive cell. That folds the bands, so the next band can be the same one, brought from another wavevector.", "The remaining notes are on the crystal's structure and ground state.", "In rougher runs, whose k-points may differ, another magnetic order has nearly the lowest one's energy, and a gap in r²SCAN that is about 0.3 eV narrower.", "Without a U, the gap in r²SCAN of a compound with moments on an open d shell can be several times too narrow."]}, "run_times": {"this_property": ["r²SCAN single point with band energies, 6 runs (22 atoms, 128 k-points, spin-polarised): from 17 s (bands at 1 k-point) to 88 s (bands at 320 k-points) on 16 vCPUs, summing to 5.7 min.", "BoltzTraP2, band interpolation and Boltzmann transport (22 atoms, 12 bands, 563 irreducible k-points): 11 s on 4 vCPUs (AMD EPYC).", "Together these used 91 vCPU-minutes."]}}